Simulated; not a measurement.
{"formula": "Sb2Te3", "space_group": "R-3m", "property": "a dopant's or impurity's charge states, levels and formation energy", "of": {"defect": "Ir on Sb's site"}, "series": ["Guests on Sb's site in Sb2Te3 (R-3m)", "Ir on Sb's site in different crystals"], "results": {"r²SCAN+rVV10": {"method": {"name": "r²SCAN+rVV10 supercell at one k-point, searched from several starting structures in PBEsol, corrected for its size, and set against HSE06's band edges, with the energies of the states that are stable or nearly so from a larger supercell of 95 atoms at four k-points", "program": "VASP 6.6.1 for the supercells and the alignment of the band edges, and our DFT code for the host's permittivities, gap in HSE06 and competing phases, with our own scripts for the search, the relaxations and the size correction", "known_error": "As it's run here, against 33 measured levels of 4d and 5d metals on a site (21 in Si or Ge), this method was 0.18 eV off on average, or 14% of the gap (35% at worst), and mostly too high, where guessing mid-gap is 26% off. Any that it didn't find in the gap (5) count as at its edge. That passed our mark. For impurities of all sorts it missed our pass mark in Ge, since it lacked over a fifth of the levels and it often mistook the change from one guest to another: 29 levels were 24% of the gap off on average, and mostly too high. The tests of the method as it's run here weren't blind: the calculation, and our rules for which values count, were refined after results on those cases had been seen, though nothing was fitted to them. Formation energies were checked only for 8 interstitial 3d metals in Si, and were 0.43 eV (16%) from measured ones on average, and mostly too low.", "formation_energies": "They are VASP's, all raised by 0.05 eV, which is our DFT code's difference from it on single points at a charge of 0, each with its own elements. That is because VASP's PAW files here are lighter."}, "values": {"host_band_gap_in_HSE06_eV": 0.43, "stable_charges": [0], "transition_levels": [], "formation_energy_with_fermi_level_at_valence_band_top_eV": {"0": 1.03}, "formation_energy_with_fermi_level_in_mid_gap_eV": 1.03, "growth_for_these_energies": {"favours_the_defect": "most", "chemical_potentials_from_elements_at_0_K_eV": {"Ir": -1.13, "Sb": -0.33}, "in_equilibrium_with": ["solid IrTe₃ (structure by analogy)", "solid IrSbTe from the Materials Project"]}}, "bader_charges": {"method": "Bader's partition of r²SCAN+rVV10's density in our DFT code, on VASP's structures and spins, in units of e. They are usually much smaller than formal charges.", "by_the_cell's_charge": {"0": {"guest": -0.23, "atom_that_it_replaces": 0.59, "nearest_neighbours": [{"element": "Te", "count": 6, "mean_charge": -0.26, "in_the_perfect_crystal": -0.42}]}}}, "second_code": {"method": "Our DFT code repeated the stable states in r²SCAN+rVV10 as single points on VASP's structures and spins, with its own PAW files and its own energies of the elements. It then searched each for a lower electronic state, with the spin free and the atoms held. The structures, the band edges, any change in a larger supercell and any hydrogen-like estimate are taken from the first calculation, so those aren't checked.", "formation_energy_from_the_elements_in_mid_gap": {"VASP_eV": 0.18, "dft_eV": 0.22, "difference_as_percent": 26.1}, "search_by_charge": {"0": "It found no state more than 0.05 eV lower."}}}, "HSE06": {"method": {"name": "HSE06 supercell at one k-point, with the atoms relaxed from where r²SCAN+rVV10 left them after a search in PBEsol, and corrected for its size, with r²SCAN+rVV10's changes of energy in a larger supercell of 95 atoms at four k-points", "program": "Our DFT code, after the semilocal runs in VASP 6.6.1, with our own scripts for the search, the relaxations and the size correction", "known_error": "As it's run here, against 33 measured levels of 4d and 5d metals on a site (21 in Si or Ge), this method was 0.12 eV off on average, or 10% of the gap (32% at worst), and mostly too high, where guessing mid-gap is 26% off. Any that it didn't find in the gap (6) count as at its edge. That passed our mark. For impurities of all sorts it missed our pass mark in Ge, since it lacked over a fifth of the levels and it often mistook the change from one guest to another: 30 levels were 24% of the gap off on average, and mostly too high. The tests of the method as it's run here weren't blind: the calculation, and our rules for which values count, were refined after results on those cases had been seen, though nothing was fitted to them."}, "values": {"host_band_gap_eV": 0.47, "stable_charges": [0], "transition_levels": []}}, "DD-RSH-CAM": {"method": {"name": "DD-RSH-CAM supercell at one k-point, with the atoms relaxed from where r²SCAN+rVV10 left them after a search in PBEsol, and corrected for its size, with r²SCAN+rVV10's changes of energy in a larger supercell of 95 atoms at four k-points", "program": "Our DFT code, after the semilocal runs in VASP 6.6.1, with our own scripts for the search, the relaxations and the size correction", "known_error": "As it's run here, against 31 measured levels of 4d and 5d metals on a site (21 in Si or Ge), this method was 0.17 eV off on average, or 13% of the gap (32% at worst), and mostly too high, where guessing mid-gap is 25% off. Any that it didn't find in the gap (6) count as at its edge. That passed our mark. It gave no value for 2 more. For impurities of all sorts it missed our pass mark in Ge, since it lacked over a fifth of the levels and it often mistook the change from one guest to another: 30 levels were 23% of the gap off on average, and mostly too high. The tests of the method as it's run here weren't blind: the calculation, and our rules for which values count, were refined after results on those cases had been seen, though nothing was fitted to them."}, "values": {"host_band_gap_eV": 0.28, "stable_charges": [0], "transition_levels": []}}}, "agreement": "The functionals r²SCAN+rVV10, HSE06 and DD-RSH-CAM agree that this defect stays neutral, with no donor or acceptor level. These results aren't independent: the hybrids start from r²SCAN+rVV10's structures and spins, or from each other's, and try no other charge, and r²SCAN+rVV10 takes HSE06's band edges.", "formation_energy_from_the_elements_in_mid_gap": {"about": "The guest comes from its element at 0 K, and any atom that it replaces returns to its own, so no compound limits their chemical potentials. The Fermi level is in the middle of HSE06's gap, and each method has its own lowest charge there. The elements have r²SCAN's structures and magnetic orders in each method, but for weak moments and moves worth under 0.05 eV, and any change that r²SCAN found in a larger supercell is added in each. Unless it's noted otherwise, the r²SCAN and rev-vdW-DF2 values are VASP's, shifted by our DFT code's difference from it on single points in r²SCAN. The HSE06 value comes from the same code and supercells as its levels, with no dispersion forces. The rev-vdW-DF2 value comes from single points in VASP on r²SCAN's structures and spins, at each charge within 0.5 eV of the lowest in r²SCAN. HSE06's and rev-vdW-DF2's formation energies haven't been checked against measurements. HSE06's value rests on elemental Ir, and a hybrid is poorly suited to a metal with partly filled d bands.", "r²SCAN+rVV10": {"program": "VASP, shifted towards our DFT code", "charge": 0, "energy_eV": 0.22}, "HSE06": {"program": "our DFT code", "charge": 0, "energy_eV": -0.28, "by_charge_with_fermi_level_at_valence_band_top_eV": {"0": -0.28}}, "rev-vdW-DF2": {"program": "VASP, shifted towards our DFT code", "charge": 0, "energy_eV": 0.44}, "agreement": {"on_the_sign": "they disagree", "spread_eV": 0.72, "spread_as_percent_of_the_mean_size": 230}}, "explaining_quantities": {"about": "These are for the first supercell, and the charges that came out stable, except those whose energy is only an estimate. Each functional relaxes from the last one's structure, and stops once it's predicted to gain under 8 meV more (16 in r²SCAN, after its first step), so distances may be a few hundredths of an Å off its own minimum, or still the last one's. One k-point can split bonds that should be equal, by as much as 6% for a soft centre in a narrow gap, and so a splitting of that size doesn't show a real distortion. A guest's move off its site may be false too. Orbitals are Kohn–Sham ones at the supercell's one k-point, which misses the band edges, and count from that functional's own valence-band top with no correction for the cell's charge, so they aren't transition levels. The nearest atoms needn't all be bonded.", "host_band_edges_on_r²SCAN+rVV10's_structure_with_the_mean_potentials_aligned": {"r²SCAN+rVV10": {"valence_band_top_eV": 0.0, "conduction_band_bottom_eV": 0.26}, "HSE06": {"valence_band_top_eV": -0.16, "conduction_band_bottom_eV": 0.27}}, "host_static_permittivity_in_r²SCAN_principal_values": [32.1, 232.4, 232.4], "r²SCAN+rVV10": {"moments_and_shares": "within VASP's atomic spheres", "nearest_atoms_of_the_replaced_atom_Å": {"Te": [2.98, 3.01, 3.02, 3.16, 3.17, 3.17]}, "by_charge": {"0": {"nearest_atoms_Å": {"Te": [2.69, 2.71, 2.72, 2.72, 2.73, 2.73]}, "guest_off_its_site_Å": 0.29, "largest_move_of_a_host_atom_Å": 0.51, "the_cell's_moment_μB": 0, "highest_filled_orbital": {"eV": -0.23, "percent_on_the_guest": 9}, "lowest_empty_orbital": {"eV": 0.4, "percent_on_the_guest": 5}}}}, "HSE06": {"moments_and_shares": "Hirshfeld's and Voronoi's, in our DFT code", "nearest_atoms_of_the_replaced_atom_Å": {"Te": [2.97, 3.0, 3.0, 3.15, 3.16, 3.16]}, "by_charge": {"0": {"nearest_atoms_Å": {"Te": [2.67, 2.69, 2.69, 2.69, 2.7, 2.7]}, "guest_off_its_site_Å": 0.31, "largest_move_of_a_host_atom_Å": 0.53, "the_cell's_moment_μB": 0, "highest_filled_orbital": {"eV": -0.23, "percent_on_the_guest": 4}, "lowest_empty_orbital": {"eV": 0.66, "percent_on_the_guest": 2}}}}, "DD-RSH-CAM": {"moments_and_shares": "Hirshfeld's and Voronoi's, in our DFT code", "nearest_atoms_of_the_replaced_atom_Å": {"Te": [2.97, 3.0, 3.01, 3.16, 3.17, 3.17]}, "by_charge": {"0": {"nearest_atoms_Å": {"Te": [2.67, 2.69, 2.69, 2.7, 2.71, 2.71]}, "guest_off_its_site_Å": 0.32, "largest_move_of_a_host_atom_Å": 0.54, "the_cell's_moment_μB": 0, "highest_filled_orbital": {"eV": -0.26, "percent_on_the_guest": 3}, "lowest_empty_orbital": {"eV": 0.48, "percent_on_the_guest": 2}}}}}, "structure": {"host": {"relaxed_in": "r²SCAN+rVV10", "relaxed_by": "our DFT code", "cell": {"a": 4.286, "c": 30.922}, "sites": [["Sb", "6c", 0, 0, 0.3973], ["Te", "3a", 0, 0, 0], ["Te", "6c", 0, 0, 0.2145]], "starting_structure": "a measured one from the Crystallography Open Database"}, "defect_in_r²SCAN+rVV10": {"supercell_vectors_Å": [[10.716, -3.712, 0.0], [-4.286, 2.475, -10.307], [0.0, 14.849, 0.0]], "the_16_nearest_atoms_from_the_guest_by_charge_Å": {"0": [["Te", -0.02, 2.12, 1.65], ["Te", 1.84, -1.07, 1.68], ["Te", -1.88, -1.09, 1.63], ["Te", -1.95, 1.13, -1.53], ["Te", 0.02, -2.25, -1.55], ["Te", 1.95, 1.14, -1.54], ["Sb", 4.24, 0.02, 0.29], ["Sb", -2.11, -3.7, 0.26], ["Sb", -4.26, 0.03, 0.26], ["Sb", 2.14, -3.69, 0.23], ["Sb", -2.15, 3.69, 0.28], ["Sb", 2.15, 3.7, 0.28], ["Sb", 0.0, 2.5, -3.67], ["Sb", 2.17, -1.23, -3.69], ["Sb", -2.13, -1.21, -3.73], ["Te", -4.28, -2.44, -1.71]]}}}, "notes": {"on all the methods": ["Charges from +2 to −2 were calculated, in a supercell of 50 atoms whose images lie 11.3 Å apart. There, at one mean-value k-point, away from Γ, VASP relaxed 29 defect structures with PBEsol, and then, with r²SCAN+rVV10, the best at each charge that the defect held. A relaxation stops, often at its first step in the second functional, once it is predicted to gain under 4 meV more in the first or 8 meV in the second (16 after its first step), and that gain is counted. One that runs out of steps may have up to 50 meV left. The size correction (after Kumagai and Oba) uses a static permittivity of 32 to over 200 by axis. Across a direct gap of only 0.29 eV that permittivity may be too large, and so the correction too small. It may also be unconverged. Of the structures in PBEsol, 4 began from random distortions, at a charge of 0. Where PBEsol left other forms near the best there, the lowest few were relaxed in r²SCAN+rVV10 too. That stage found no clearly lower state that is counted.", "An electron that might trap itself beside it wasn't sought.", "Only the nearest neighbours are listed, so longer bonds may be left out.", "Every value leaves out spin–orbit coupling, which in r²SCAN+rVV10 narrows the host's gap by 0.16 eV (59%). It is strong in the 5d shell of Ir, so any level or spin that involves that shell is less sure.", "The host was relaxed with its symmetry kept. On a coarser k-mesh that both codes took, VASP's gap with the supercell's PAW files differs from our DFT code's in HSE06 by −0.080 eV (−18.4%), and in DD-RSH-CAM by −0.078 eV (−27.9%). The conduction-band bottom is set by our DFT code's gap, so depths below it from VASP's cells would change by as much against VASP's own.", "DD-RSH-CAM's share of exact exchange comes from the electronic permittivity in r²SCAN, and wasn't made self-consistent. Fitted to the screening in the random-phase approximation on r²SCAN's bands, its inverse range is 1.18 Å⁻¹.", "Spin–orbit coupling closes the host's gap in r²SCAN, or nearly does, and may invert its bands, so that gap's change may understate how far the edges move.", "The search can still miss a lower structure. In 91 settled defects of a random sample, twelve further random starting structures at each charge that they held lowered the least energy at some Fermi level by over 0.1 eV in 11, in r²SCAN's first supercell. The median of those falls was 0.4 eV (17% of the gap), and the largest 1.9 eV. Counting unstable charges too, 27 of 424 states fell by over 0.1 eV. This record's values include no such further random structures.", "To scale any error here, 0.1 eV is 23% of this crystal's gap in HSE06. The tests and other runs of ours that the methods' notes cite mostly used earlier builds of the programs."], "on r²SCAN+rVV10": ["Aligned by the mean electrostatic potential, HSE06's valence-band top lies 0.16 eV below r²SCAN+rVV10's, and its conduction-band bottom 0.02 eV above r²SCAN+rVV10's, whose gap is 0.26 eV with the supercell's settings. Unless it is said below, a deep level stays put while those edges move, so its depth changes by that edge's shift.", "With r²SCAN+rVV10, VASP also relaxed the states that are stable or nearly so in a larger supercell, of 95 atoms whose images lie 14.9 Å apart, and corrected them likewise. That changed their energies by +0.03 eV at 0. In that cell they and the perfect crystal were last relaxed with four k-points in place of one, which by itself changed their energies by up to 0.20 eV. The results include those changes, while the structures are the first cell's. Any other charge takes the change of the nearest one that was repeated. Counting from the valence-band top, the first cell alone gave no level in the gap.", "The defect is neutral at every Fermi level, with no level in the gap.", "At a charge of 0, it has 6 Te at 2.69 to 2.73 Å, where Sb had 6 Te at 3.00 to 3.17 Å, and lies 0.3 Å off the site.", "Where Ir has a partly filled d or f shell, its levels are less sure, since r²SCAN misplaces such a shell.", "The chemical potentials rest on energies at 0 K in r²SCAN+rVV10, by our DFT code, of the elements, the host and any competing phases, each relaxed within its symmetry and searched for lower magnetic states in small cells. Those phases were picked from lists of known and predicted crystals by earlier calculations and learned potentials' estimates, so one may have been missed. Unmeasured cells that seem to be only the host with a little of the guest weren't counted.", "The potentials depend on a compound of which our lists have no measured structure. If it isn't really so stable, the defect would usually cost less."], "on HSE06": ["Our DFT code then relaxed the perfect cell and one of the defect's structures in HSE06, on the same lattice but without dispersion forces. The perfect cell's atoms moved by up to 0.04 Å, which gained 0.04 eV, and the defect's structures were given the same moves beforehand. The valence-band top and the gap of 0.47 eV are HSE06's by our DFT code for the crystal's own cell, whose atoms were relaxed likewise, but on a k-mesh and with its symmetry kept. That widened the gap by 0.04 eV.", "At each structure's end our DFT code searched for a lower electronic state, with the net spin free. The atoms were held in that search, so it can miss a state that is lower only once they have moved. For the states that count it found none more than 0.03 eV lower.", "With r²SCAN+rVV10, VASP also relaxed the states that are stable or nearly so in a larger supercell, of 95 atoms whose images lie 14.9 Å apart, and corrected them likewise. That changed their energies by +0.03 eV at 0. In that cell they and the perfect crystal were last relaxed with four k-points in place of one, which by itself changed their energies by up to 0.20 eV. HSE06 wasn't run in that cell, and its energies at those charges are given the same changes. Any other charge takes the change of the nearest one that was repeated.", "The defect is neutral at every Fermi level, with no level found in the gap. No positive state was found to be stable in the gap. No negative state was found to be stable in the gap.", "Counting from the valence-band top, the study from r²SCAN+rVV10's energies, in HSE06's gap of 0.43 eV on r²SCAN's structure, has no level in the gap.", "At a charge of 0, it has 6 Te at 2.67 to 2.70 Å, where Sb had 6 Te at 2.99 to 3.16 Å, and lies 0.3 Å off the site.", "The defect's own relaxation in HSE06 gained 0.02 eV at 0.", "Where Ir has a partly filled d or f shell, its levels are less sure, since its starting structures and spins come from semilocal functionals, and a hybrid too can misplace such a shell."], "on DD-RSH-CAM": ["Our DFT code then relaxed the perfect cell and one of the defect's structures in DD-RSH-CAM, on the same lattice but without dispersion forces. The perfect cell's atoms moved by up to 0.01 Å, which gained 0.00 eV, and the defect's structures were given the same moves beforehand. The valence-band top and the gap of 0.28 eV are DD-RSH-CAM's by our DFT code for the crystal's own cell, whose atoms were relaxed likewise, but on a k-mesh and with its symmetry kept. That hardly changed the gap. DD-RSH-CAM's share of exact exchange falls from 100% at short range to 3% at long range, which is the inverse of the crystal's electronic permittivity, and is half way between at 0.4 Å.", "At each structure's end our DFT code searched for a lower electronic state, with the net spin free. The atoms were held in that search, so it can miss a state that is lower only once they have moved. For the states that count it found none more than 0.03 eV lower.", "With r²SCAN+rVV10, VASP also relaxed the states that are stable or nearly so in a larger supercell, of 95 atoms whose images lie 14.9 Å apart, and corrected them likewise. That changed their energies by +0.03 eV at 0. In that cell they and the perfect crystal were last relaxed with four k-points in place of one, which by itself changed their energies by up to 0.20 eV. DD-RSH-CAM wasn't run in that cell, and its energies at those charges are given the same changes. Any other charge takes the change of the nearest one that was repeated.", "The defect is neutral at every Fermi level, with no level found in the gap. No positive state was found to be stable in the gap. No negative state was found to be stable in the gap.", "Counting from the valence-band top, the study from r²SCAN+rVV10's energies, in HSE06's gap of 0.4 eV, has no level in the gap.", "At a charge of 0, it has 6 Te at 2.67 to 2.71 Å, where Sb had 6 Te at 2.99 to 3.17 Å, and lies 0.3 Å off the site.", "The defect's own relaxation in DD-RSH-CAM gained 0.01 eV at 0.", "Where Ir has a partly filled d or f shell, its levels are less sure, since its starting structures and spins come from semilocal functionals, and a hybrid too can misplace such a shell."]}, "run_times": ["HSE06 single point, with a search for lower states, in our DFT code (50 atoms): 270 s on 8 vCPUs (AMD EPYC).", "HSE06 relaxation, with a search for lower states, in our DFT code, 2 runs (50 atoms): 429 to 477 s each on 8 vCPUs (AMD EPYC, Intel Xeon).", "HSE06 band edges of the host in our DFT code, 2 runs (5 atoms): 11 to 16 s each on 16 vCPUs (Intel Xeon).", "HSE06 relaxation of the host's own cell in our DFT code (5 atoms): 22 s on 8 vCPUs (Intel Xeon).", "DD-RSH-CAM single point, with a search for lower states, in our DFT code (50 atoms): 375 s on 8 vCPUs (Intel Xeon).", "DD-RSH-CAM relaxation, with a search for lower states, in our DFT code, 2 runs (50 atoms): 236 to 671 s each on 8 vCPUs (AMD EPYC, Intel Xeon).", "DD-RSH-CAM band edges of the host in our DFT code, 2 runs (5 atoms): 14 to 20 s each on 16 vCPUs (Intel Xeon).", "DD-RSH-CAM relaxation of the host's own cell in our DFT code (5 atoms): 43 s on 8 vCPUs (Intel Xeon).", "HSE06 single point of a reference in our DFT code, 2 runs (1 to 2 atoms): 16 to 79 s each on 8 vCPUs (AMD EPYC, Intel Xeon).", "r²SCAN+rVV10 single point, with a search for lower states, in our DFT code, 2 runs (50 atoms): 91 to 268 s each on 8 vCPUs (Intel Xeon).", "r²SCAN+rVV10 single point of a reference in our DFT code, 2 runs (1 to 2 atoms): 10 to 14 s each on 8 vCPUs (Intel Xeon)."]}